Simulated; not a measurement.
{"formula": "C10H11ClN2O2S", "space_group": "P-1", "property": "refractive index and optical absorption", "method": {"name": "r²SCAN+rVV10 by independent particles, moved to HSE06's gap, without excitons, local fields, phonons or spin–orbit coupling", "program": "dft", "known_error": "In our tests on three crystals of molecules or rare-gas atoms the refractive index was 6 to 9% too high, partly because their relaxed cells are denser than the measured ones."}, "notes": ["Local fields, which are strong in a molecule or a molecular ion, would lower the index most along its bonds, and can halve the birefringence, though they hardly changed a carbonate's.", "The onsets rest on HSE06's gap, which is too narrow in such crystals, and leave out excitons, which lower a real edge and so take back much of that error, or reverse it. In our two tests, that gap lay 0.3 and 0.4 eV above the measured edge of absorption.", "Coordinates of k are in the reciprocal axes of the conventional cell.", "The remaining notes are on the crystal's structure and ground state.", "In a crystal of molecules, the gap in r²SCAN+rVV10 was typically 35 to 45% narrower than by G₀W₀ in our tests."], "values": {"refractive_index_at_long_wavelengths": 1.8, "electronic_permittivity": 3.24, "refractive_index_at_589_nm": 1.86, "refractive_index_at_589_nm_by_polarisation": {"at 16° from a": 1.58, "at 35° from b": 1.92, "at 32° from c": 2.05}, "birefringence_at_long_wavelengths": 0.402, "birefringence_at_589_nm": 0.471, "abbe_number": 17, "onset_of_direct_absorption_at_1_per_μm_eV": 3.88, "onset_above_band_gap_eV": 0.01, "onset_of_direct_absorption_at_10_per_μm_eV": 3.89, "direct_absorption_at_589_nm_per_μm": 0, "efficiency_of_an_ideal_solar_cell_0.5_μm_thick_by_direct_absorption_percent": 0.1}, "structure": {"cell": {"a": 7.004, "b": 7.275, "c": 11.348, "alpha": 79.52, "beta": 79.02, "gamma": 80.97}, "sites": [["C", "2i", 0.076, 0.0471, 0.2764], ["C", "2i", 0.0966, 0.6313, 0.7091], ["C", "2i", 0.1989, 0.9818, 0.0657], ["C", "2i", 0.2116, 0.7859, 0.0815], ["C", "2i", 0.2766, 0.3483, 0.6564], ["C", "2i", 0.2807, 0.0802, 0.9548], ["C", "2i", 0.3125, 0.6889, 0.9893], ["C", "2i", 0.3527, 0.2628, 0.5429], ["C", "2i", 0.385, 0.9833, 0.8636], ["C", "2i", 0.4023, 0.788, 0.8823], ["H", "2i", 0.0467, 0.2263, 0.1244], ["H", "2i", 0.0599, 0.8478, 0.5687], ["H", "2i", 0.1427, 0.708, 0.1647], ["H", "2i", 0.1626, 0.2738, 0.7161], ["H", "2i", 0.2348, 0.2674, 0.4916], ["H", "2i", 0.2661, 0.2331, 0.9407], ["H", "2i", 0.3197, 0.5372, 0.0011], ["H", "2i", 0.3927, 0.3545, 0.7072], ["H", "2i", 0.4118, 0.1155, 0.5673], ["H", "2i", 0.4588, 0.0573, 0.78], ["H", "2i", 0.4704, 0.3354, 0.4856], ["O", "2i", 0.0693, 0.5627, 0.8165], ["O", "2i", 0.1918, 0.5408, 0.6193], ["N", "2i", 0.0325, 0.8138, 0.6617], ["N", "2i", 0.099, 0.0896, 0.1548], ["S", "2i", 0.1661, 0.848, 0.3587], ["Cl", "2i", 0.4605, 0.3327, 0.2311]], "relaxed_in": "r²SCAN+rVV10", "starting_structure": "a measured one from the Crystallography Open Database"}, "ground_state": {"method": "r²SCAN+rVV10", "program": "dft", "energy_above_hull_meV_per_atom": 226, "magnetic_order": "none"}, "notes_on_the_results": {"notes": ["Every transition is moved up by 0.72 eV, which makes the least direct gap 3.88 eV, as in HSE06. That is also its band gap, to within 0.02 eV.", "The transition across r²SCAN+rVV10's least direct gap, at a point near k = (0.47, 0.21, 0.65), is weak: its Kane energy 2|p|²/m is 0.59 eV, as a mean over polarisations. The first transition at that point whose mean Kane energy is 1 eV or more lies 1.11 eV higher. But absorption is strong just above that gap, so the transition across the least direct gap doesn't describe the edge.", "Some polarisation reaches 1 per μm at 3.88 eV, and at 4.28 eV all of them do, a spread of 0.41 eV. The first polarisation lies at 21° from c and the last at 22° from a, 87° apart.", "Up to 11 eV, the mean ε₂, smoothed by 0.1 eV, has 5 peaks, of which the lowest in energy and the most prominent are 2.3 at 4.4 eV, 4.9 at 5.0 eV, 2.2 at 5.8 eV and 2.1 at 6.5 eV.", "The remaining notes are on the crystal's structure and ground state.", "Its volume ends 8% smaller than in the measured structure from which it began. The calculation leaves out thermal and zero-point expansion."]}, "run_times": {"this_property": ["HSE06 single point with band energies (54 atoms, 12 k-points, bands at 8 k-points): 26 s on 16 vCPUs (AMD EPYC).", "r²SCAN+rVV10 single point with independent-particle optics (54 atoms, 32 k-points, 16-point k-mesh for the optics, 219 bands, k·p interpolation between the k-points): 51 s on 16 vCPUs (Intel Xeon).", "r²SCAN+rVV10 single point with independent-particle optics (54 atoms, 32 k-points, 1 k-point for the optics, 77 empty bands): 38 s on 16 vCPUs (Intel Xeon).", "Together these used 31 vCPU-minutes."]}}